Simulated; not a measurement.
{"material": "amorphous SiO₂/largely crystalline HfO₂ with an oxide layer of 50% Gd and 50% La", "family": "dipole layers between amorphous silica and largely crystalline hafnia", "design": {"dopant": "La", "codopant": "Gd", "share": 50}, "added_cations_1e14_per_cm2": {"Gd": 3.63, "La": 3.63}, "method": "Learned potentials made this structure. NEP89 quenched the two films, and PET-MAD relaxed them, and then, with every mass set to 25 u, melted the middle of the stack at 5000 K, held it at 3200 K for 4.5 ps, cooled it to 1400 K in 9 ps and then to 100 K, and relaxed it. r²SCAN in VASP at 420 eV (PAW, Γ point, dipole correction) then relaxed it for up to 12 steps, towards 0.12 eV/Å. Atoms tagged 0 stayed where the potentials put them, and those tagged 2 moved as one body. A threshold shift is the vacuum step of a blank, which is the same stack with a layer of HfO₂, less this stack's. The learned potential is poor for open 4f shells, so it melted Y in place of Gd, and only the DFT relaxation tells the two apart. There Gd is trivalent, with its 4f electrons held in the core, so their levels are left out of the gap. Our DFT code has no PAW file of Eu, Gd or Yb with 4f in the core, so VASP calculated these cells. The undoped ones are our DFT code's.", "check_against_measurements": "This method missed its check: for six elements, differences between mean shifts were 0.32 V off, where 0.25 was allowed and predicting no change gives 0.44. That supports a large change's direction, and not its size. The other quantities are unchecked. Measured with Gd alone, in other stacks: about −0.35 V from a cap of unknown dose, though +0.11 V without the gate's silicon overlayer (Caraveo-Frescas et al., Applied Physics Letters, 2012).", "limits": "There is no silicon channel, gate metal or fixed charge, and the layer was put at the interface by hand. The potentials have no explicit long-range electrostatics. PET-MAD's energies favour large dipoles more than r²SCAN's do, so it probably exaggerates differences between layers. The slab's free faces can set its gap. The melt's height is fixed by an assumed volume for each oxide, which the added thickness mostly repeats.", "note": "This is one small glass. Its step scatters from glass to glass by 0.6 to 1.2 V, depending on the layer, so only the mean of many is a prediction. A state's shares are of its weight inside VASP's PAW spheres, and another division would give other shares.", "zero_of_the_shifts": "The blank only adds HfO₂ to HfO₂, which should shift nothing, yet its vacuum step lies 0.26 ± 0.05 V from that of the stack with no layer, for an unknown cause. So the zero of these shifts is unsure by about that much, and those from the blank were mostly more negative than the measured ones.", "threshold_shift_of_all_cells_V": {"mean": -0.617, "standard_error": 0.077, "cells": 128, "mean_from_the_stack_with_no_layer": -0.352}, "r2SCAN": {"vacuum_step_hafnia_less_silica_eV": -1.102, "slab_gap_eV": 3.72, "highest_filled_state_shares": {"Si": 0.0, "O": 0.9, "Hf": 0.02, "Gd": 0.02, "La": 0.05}, "lowest_empty_state_shares": {"Si": 0.0, "O": 0.15, "Hf": 0.84, "Gd": 0.0, "La": 0.0}, "threshold_shift_V": -0.438, "largest_force_left_eV_per_angstrom": 0.74, "dopants": {"Gd": {"effective_coordination_number": 4.77, "oxygen_bond_angstrom": 2.275, "share_of_its_oxygens_on_Si": 0.44, "share_of_its_oxygens_on_Hf": 0.5}, "La": {"effective_coordination_number": 5.42, "oxygen_bond_angstrom": 2.421, "share_of_its_oxygens_on_Si": 0.31, "share_of_its_oxygens_on_Hf": 0.5}}, "Si_O_Si_bridges": 44, "oxygens_on_one_Si": 8, "O_O_bonds": 0}, "structure_from_the_learned_potentials": {"cell_angstrom": [10.5, 10.5, 30.0], "elements": "Si O Si O O O O Si Si Si O Si Si O O O O O Si O O O Si Si O O Si O O Si Si O Si O O O O O Si O O Si O O O O O Si Si O O O O Si Si O O O O O O Si Si O O O O Si O Si O O O Hf Hf O Hf Hf O Hf Hf O O O O O O O O O Hf Hf Hf O O O O O O O Hf Hf Hf Hf O O O O Hf O O O Hf O O Hf O O O O O Hf O O O O O Hf O O O O Hf O Hf Hf Hf Hf O O O O O Hf O Gd O Gd Gd O La La O O O La O O O Gd O La O O", "tags": "11111001000011011001110101010110000100111000010100101100000111001011101122211121121121111122211112121112121211111212221211212212111211111211122111111111111111111111", "positions_angstrom": [[6.354, 6.963, 9.851], [7.816, 6.846, 13.602], [1.806, 4.402, 10.826], [3.492, 1.202, 12.304], [7.22, 0.47, 10.01], [4.228, 0.771, 6.258], [3.615, 0.023, 8.613], [10.079, 6.245, 10.34], [8.544, 1.323, 6.374], [1.654, 8.799, 6.879], [7.317, 7.693, 6.356], [6.32, 3.353, 6.411], [6.883, 5.784, 12.812], [7.44, 3.147, 10.251], [10.498, 6.438, 8.8], [6.505, 6.28, 11.325], [8.931, 5.14, 10.465], [3.289, 8.769, 6.71], [4.272, 9.977, 7.228], [6.617, 8.512, 10.097], [0.163, 9.238, 12.587], [5.693, 5.288, 13.781], [1.027, 1.058, 6.09], [6.031, 3.038, 9.477], [3.034, 5.487, 8.275], [5.077, 2.093, 10.399], [7.544, 6.204, 6.998], [9.56, 7.662, 10.848], [8.376, 9.32, 8.239], [5.063, 1.371, 11.849], [8.517, 3.799, 11.286], [3.107, 3.1, 7.385], [0.102, 6.146, 7.22], [7.594, 2.522, 5.826], [7.888, 10.376, 5.959], [9.669, 2.952, 11.936], [9.104, 5.886, 6.691], [1.35, 9.315, 8.42], [1.927, 1.478, 11.837], [9.706, 10.277, 10.211], [0.805, 5.61, 11.234], [2.081, 4.222, 7.92], [1.308, 1.248, 7.695], [0.946, 4.78, 6.912], [2.177, 1.953, 5.312], [1.858, 3.146, 11.845], [8.712, 1.345, 8.019], [6.831, 9.774, 11.05], [7.343, 9.203, 6.959], [6.665, 4.953, 6.418], [5.716, 2.086, 13.115], [1.139, 9.95, 5.832], [5.517, 10.301, 11.791], [4.07, 5.502, 9.507], [8.544, 0.18, 9.143], [5.803, 9.532, 7.35], [6.145, 2.661, 7.889], [0.892, 7.412, 6.57], [7.179, 6.339, 8.577], [7.7, 4.364, 12.637], [1.457, 3.788, 9.362], [9.58, 9.175, 11.452], [2.012, 0.276, 8.807], [4.918, 3.121, 5.574], [3.267, 5.126, 10.873], [10.025, 1.533, 5.73], [1.78, 0.844, 10.336], [8.549, 6.731, 15.076], [5.286, 4.465, 9.401], [3.613, 2.255, 6.084], [4.761, 6.942, 9.523], [8.064, 9.474, 12.046], [1.938, 9.665, 22.84], [8.944, 7.994, 23.97], [0.204, 5.557, 22.361], [1.891, 5.549, 18.826], [8.894, 2.638, 21.773], [8.944, 2.6, 17.322], [8.953, 4.568, 22.867], [3.918, 5.365, 18.392], [5.535, 7.82, 20.19], [7.194, 6.749, 24.098], [7.194, 3.817, 16.87], [7.222, 1.122, 21.587], [5.442, 1.601, 23.544], [9.522, 5.44, 15.127], [7.212, 8.915, 20.684], [0.082, 6.168, 20.394], [3.817, 6.254, 20.338], [7.275, 1.352, 17.804], [3.685, 0.266, 23.377], [7.186, 0.265, 23.388], [5.441, 8.002, 23.963], [3.566, 1.074, 21.478], [3.705, 3.631, 21.332], [9.377, 8.102, 15.435], [1.564, 2.604, 19.598], [3.696, 9.188, 24.68], [3.614, 8.78, 20.076], [8.944, 1.598, 23.56], [0.1, 0.33, 19.534], [1.965, 1.983, 17.379], [3.947, 0.274, 19.586], [3.704, 5.56, 22.36], [8.581, 7.17, 18.389], [1.943, 1.602, 23.542], [7.185, 6.255, 20.394], [1.933, 7.095, 22.163], [7.354, 5.509, 18.203], [3.518, 3.492, 17.831], [0.314, 8.851, 20.372], [5.682, 9.685, 18.896], [1.961, 2.651, 21.731], [5.454, 4.574, 22.857], [9.012, 1.778, 19.846], [0.183, 0.264, 23.387], [5.435, 7.094, 22.157], [3.694, 6.747, 24.1], [1.816, 5.308, 14.483], [0.19, 9.184, 24.688], [1.214, 1.106, 13.232], [7.303, 0.393, 19.651], [7.184, 9.186, 24.688], [1.559, 7.956, 18.082], [1.953, 4.572, 22.858], [0.194, 6.743, 24.107], [7.198, 3.63, 21.358], [7.209, 5.558, 22.36], [0.149, 3.687, 21.31], [0.446, 3.64, 17.332], [10.475, 1.154, 17.616], [5.443, 9.666, 22.828], [5.488, 2.617, 17.72], [5.671, 7.012, 18.332], [0.415, 4.282, 19.268], [8.933, 7.899, 20.183], [5.457, 2.693, 21.751], [1.94, 7.997, 23.968], [8.882, 9.772, 19.029], [8.933, 4.3, 18.728], [0.318, 1.08, 21.527], [8.947, 7.09, 22.162], [8.938, 9.661, 22.842], [1.832, 7.497, 19.97], [8.923, 2.475, 15.336], [6.893, 8.537, 17.036], [2.165, 2.736, 15.493], [3.593, 1.468, 14.669], [0.557, 9.643, 14.611], [5.691, 4.407, 18.79], [3.321, 8.993, 16.949], [0.91, 6.328, 16.412], [1.993, 8.109, 15.119], [2.177, 0.235, 15.91], [2.045, 0.191, 18.911], [3.658, 6.414, 14.39], [5.264, 8.808, 15.8], [5.493, 1.754, 19.806], [3.523, 6.29, 16.681], [6.878, 3.291, 14.627], [7.361, 6.519, 16.216], [0.313, 3.482, 14.095], [5.218, 2.46, 15.727], [4.028, 1.034, 17.684]]}, "structure_after_r2SCAN": {"cell_angstrom": [10.5, 10.5, 30.0], "elements": "Si O Si O O O O Si Si Si O Si Si O O O O O Si O O O Si Si O O Si O O Si Si O Si O O O O O Si O O Si O O O O O Si Si O O O O Si Si O O O O O O Si Si O O O O Si O Si O O O Hf Hf O Hf Hf O Hf Hf O O O O O O O O O Hf Hf Hf O O O O O O O Hf Hf Hf Hf O O O O Hf O O O Hf O O Hf O O O O O Hf O O O O O Hf O O O O Hf O Hf Hf Hf Hf O O O O O Hf O Gd O Gd Gd O La La O O O La O O O Gd O La O O", "tags": "11111001000011011001110101010110000100111000010100101100000111001011101122211121121121111122211112121112121211111212221211212212111211111211122111111111111111111111", "positions_angstrom": [[6.309, 7.009, 9.777], [7.569, 7.011, 13.414], [1.765, 4.43, 10.821], [3.389, 1.127, 12.273], [7.212, 0.482, 9.992], [4.228, 0.771, 6.258], [3.615, 0.023, 8.613], [9.993, 6.227, 10.307], [8.544, 1.323, 6.374], [1.654, 8.799, 6.879], [7.317, 7.693, 6.356], [6.32, 3.353, 6.411], [6.733, 5.84, 12.688], [7.307, 3.132, 10.274], [10.498, 6.438, 8.8], [6.385, 6.218, 11.18], [8.854, 5.101, 10.338], [3.289, 8.769, 6.71], [4.272, 9.977, 7.228], [6.62, 8.526, 10.11], [0.226, 9.176, 12.446], [5.488, 5.364, 13.586], [1.027, 1.058, 6.09], [5.923, 3.019, 9.466], [3.034, 5.487, 8.275], [4.958, 2.042, 10.341], [7.544, 6.204, 6.998], [9.419, 7.624, 10.816], [8.376, 9.32, 8.239], [4.956, 1.32, 11.799], [8.409, 3.82, 11.233], [3.107, 3.1, 7.385], [0.102, 6.146, 7.22], [7.594, 2.522, 5.826], [7.888, 10.376, 5.959], [9.581, 2.954, 11.826], [9.104, 5.886, 6.691], [1.35, 9.315, 8.42], [1.843, 1.494, 11.798], [9.714, 10.26, 10.182], [0.686, 5.57, 11.23], [2.081, 4.222, 7.92], [1.308, 1.248, 7.695], [0.946, 4.78, 6.912], [2.177, 1.953, 5.312], [1.855, 3.161, 11.819], [8.712, 1.345, 8.019], [6.822, 9.802, 11.049], [7.343, 9.203, 6.959], [6.665, 4.953, 6.418], [5.62, 2.095, 13.01], [1.139, 9.95, 5.832], [5.471, 10.27, 11.759], [4.038, 5.551, 9.516], [8.544, 0.18, 9.143], [5.803, 9.532, 7.35], [6.145, 2.661, 7.889], [0.892, 7.412, 6.57], [7.179, 6.339, 8.577], [7.657, 4.472, 12.588], [1.45, 3.798, 9.358], [9.556, 9.145, 11.399], [2.012, 0.276, 8.807], [4.918, 3.121, 5.574], [3.187, 5.253, 10.884], [10.025, 1.533, 5.73], [1.72, 0.862, 10.302], [8.24, 6.921, 14.91], [5.182, 4.446, 9.406], [3.613, 2.255, 6.084], [4.723, 6.994, 9.424], [8.074, 9.543, 12.038], [1.504, 9.927, 22.54], [8.51, 8.256, 23.671], [-0.229, 5.819, 22.062], [1.51, 5.776, 18.549], [8.463, 2.9, 21.484], [8.565, 2.808, 17.184], [8.519, 4.83, 22.568], [3.542, 5.569, 18.157], [5.134, 8.07, 19.897], [6.761, 7.011, 23.798], [6.849, 4.001, 16.716], [6.818, 1.371, 21.302], [5.008, 1.864, 23.245], [9.245, 5.665, 14.975], [6.804, 9.159, 20.41], [-0.319, 6.422, 20.103], [3.406, 6.5, 20.058], [6.86, 1.53, 17.541], [3.251, 0.528, 23.078], [6.752, 0.528, 23.089], [5.007, 8.264, 23.664], [3.155, 1.348, 21.2], [3.274, 3.898, 21.054], [8.959, 8.345, 15.279], [1.162, 2.863, 19.361], [3.262, 9.45, 24.381], [3.195, 9.009, 19.776], [8.511, 1.86, 23.261], [-0.321, 0.542, 19.282], [1.592, 2.147, 17.202], [3.535, 0.509, 19.341], [3.271, 5.823, 22.061], [8.2, 7.396, 18.139], [1.51, 1.864, 23.243], [6.764, 6.506, 20.109], [1.499, 7.357, 21.864], [6.96, 5.743, 17.957], [3.135, 3.701, 17.638], [-0.103, 9.088, 20.085], [5.261, 9.932, 18.659], [1.536, 2.918, 21.451], [5.021, 4.836, 22.558], [8.58, 2.027, 19.533], [-0.25, 0.526, 23.088], [5.001, 7.356, 21.858], [3.26, 7.009, 23.801], [1.604, 5.385, 14.253], [-0.244, 9.446, 24.389], [1.057, 1.145, 13.152], [6.868, 0.616, 19.386], [6.75, 9.449, 24.389], [1.156, 8.184, 17.814], [1.52, 4.834, 22.559], [-0.239, 7.005, 23.807], [6.763, 3.88, 21.087], [6.776, 5.82, 22.06], [-0.281, 3.948, 21.035], [0.077, 3.829, 17.103], [10.093, 1.347, 17.398], [5.009, 9.929, 22.529], [5.099, 2.856, 17.498], [5.29, 7.284, 18.054], [0.029, 4.529, 19.007], [8.527, 8.147, 19.909], [5.023, 2.96, 21.474], [1.506, 8.259, 23.669], [8.45, 9.998, 18.734], [8.56, 4.564, 18.508], [-0.149, 1.341, 21.242], [8.513, 7.353, 21.863], [8.504, 9.923, 22.543], [1.431, 7.728, 19.679], [8.629, 2.629, 15.208], [6.756, 8.833, 16.742], [1.846, 2.792, 15.331], [3.367, 1.462, 14.626], [0.341, 9.773, 14.468], [5.308, 4.649, 18.549], [3.087, 9.07, 16.78], [0.671, 6.456, 16.174], [1.775, 8.201, 14.893], [1.838, 0.314, 15.837], [1.633, 0.454, 18.741], [3.359, 6.562, 14.078], [5.006, 9.305, 15.605], [5.088, 1.995, 19.551], [3.238, 6.458, 16.42], [6.606, 3.43, 14.475], [7.008, 6.702, 15.989], [0.052, 3.571, 13.985], [4.852, 2.719, 15.536], [3.643, 1.256, 17.441]]}, "run_times": ["melt and quench of 2 cells with the learned potential PET-MAD, 64 runs (164 atoms): 2,233 to 5,214 s each on 4 vCPUs (AMD EPYC, Intel Xeon).", "r²SCAN relaxation in VASP, 128 runs (164 atoms): 1,324 to 6,794 s each on 16 vCPUs (AMD EPYC, Intel Xeon).", "HSE06 single point in VASP, 4 runs (164 atoms): 1,535 to 2,508 s each on 16 vCPUs (AMD EPYC)."]}